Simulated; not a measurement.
{"formula": "CsTi3F9", "space_group": "C2/m", "property": "electric field gradients and quadrupole couplings", "method": {"name": "r²SCAN+U (U = 1.4 eV on Ti)", "program": "dft", "known_error": "In our tests on 74 crystals, none a known magnet or with a U, 83 quadrupole couplings lay typically 10% from the measured ones, but small ones can be far off, and in four salts with nearly degenerate d orbitals Fe's Mössbauer splittings were mostly 1.6 to 3 times too large."}, "notes": ["The gradients are for atoms at rest. Vzz is the tensor's principal value of largest size. A coupling is the size of eQVzz/h, for the isotope's tabulated quadrupole moment Q (Stone, IAEA, INDC(NDS)-0833, 2021). A site's number counts its element's sites in the structure's order.", "The gradients are those of the magnetic state, whose order, uneven filling of the orbitals or slight distortion can give a site a gradient or an asymmetry that the structure's symmetry forbids. Where it makes a site's atoms differ, the largest is given. An NQR line leaves out the hyperfine field of that order, which would split it.", "The remaining notes are on the crystal's structure and ground state.", "r²SCAN+U can choose the wrong magnetic order, or give one to a crystal that really has none.", "A U can give moments to a compound with one d electron that really has none, as it does the metal SrVO₃, and VO₂, whose ions really pair.", "With a U, an order of the d orbitals can distort a crystal far more than it really does."], "caution": "Some of these results are doubtful; see the notes after them.", "values": {"sites": {"Cs": {"Vzz_1e21_V_per_m2": 3.99, "asymmetry": 0.26, "isotope": "133Cs", "quadrupole_coupling_size_MHz": 0.331, "highest_NQR_line_MHz": 0.07}, "Ti1": {"Vzz_1e21_V_per_m2": 5.65, "asymmetry": 0.76, "Vzz_axis": "along c (towards a neighbouring F)", "isotope": "49Ti", "quadrupole_coupling_size_MHz": 33.7, "highest_NQR_line_MHz": 6.79}, "Ti2": {"Vzz_1e21_V_per_m2": 7.26, "asymmetry": 0.29, "Vzz_axis": "at 18° to its shortest bond (to F)", "isotope": "49Ti", "quadrupole_coupling_size_MHz": 43.3, "highest_NQR_line_MHz": 9.21}, "F1": {"Vzz_1e21_V_per_m2": 6.23, "asymmetry": 0.02}, "F2": {"Vzz_1e21_V_per_m2": 6.73, "asymmetry": 0.04}, "F3": {"Vzz_1e21_V_per_m2": 5.69, "asymmetry": 0.16}, "F4": {"Vzz_1e21_V_per_m2": 5.58, "asymmetry": 0.19}}}, "structure": {"cell": {"a": 7.711, "b": 13.311, "c": 3.964, "beta": 90.96}, "sites": [["Cs", "2a", 0, 0, 0], ["Ti", "2d", 0, 0.5, 0.5], ["Ti", "4f", 0.25, 0.25, 0.5], ["F", "2b", 0, 0.5, 0], ["F", "4e", 0.25, 0.25, 0], ["F", "4h", 0, 0.2027, 0.5], ["F", "8j", 0.2005, 0.3992, 0.5067]], "relaxed_in": "r²SCAN+U (U = 1.4 eV on Ti)", "starting_structure": "a calculated one from the Alexandria database"}, "ground_state": {"method": "r²SCAN+U", "program": "dft", "energy_above_hull_meV_per_atom": 4, "magnetic_order": "ferromagnetic", "kind_of_order_is_decided_in_this_method": false}, "notes_on_the_results": {"notes": ["At Cs, F1, F2, F3 and F4, a coarser mesh of k-points may change the gradient by up to a quarter, or by 0.04 × 10²¹ V/m² where it is small.", "The remaining notes are on the crystal's structure and ground state.", "The crystal's relaxation began in space group P6/mmm with 13 atoms in the primitive cell, and didn't keep that symmetry.", "The magnetic order is undecided, since the lowest states are too close to rank with confidence.", "The electrons with a U may settle in several states, and this is the lowest that a search found in this cell.", "The ground state's Fermi level lies about 0.6 eV above a gap of about 0.3 eV, with 1 electron between them for every 13 atoms.", "The crystal comes out as a metal with its U, which suits insulators: a U favours moments, and an order of charges or orbitals that would open a gap can be missed."]}, "run_times": {"this_property": ["r²SCAN+U single point with electric field gradients, 2 runs (13 atoms, spin-polarised): 2.1 min (448 k-points) and 2.9 min (960 k-points) on 16 vCPUs (Intel Xeon)."]}}